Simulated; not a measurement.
{"material": "amorphous SiO₂/largely crystalline HfO₂ with an oxide layer of 75% Ac and 25% Ce", "family": "dipole layers between amorphous silica and largely crystalline hafnia", "design": {"dopant": "Ac", "codopant": "Ce", "share": 25}, "added_cations_1e14_per_cm2": {"Ac": 5.44, "Ce": 1.81}, "method": "Learned potentials made this structure. NEP89 quenched the two films, and PET-MAD relaxed them, and then, with every mass set to 25 u, melted the middle of the stack at 5000 K, held it at 3200 K for 4.5 ps, cooled it to 1400 K in 9 ps and then to 100 K, and relaxed it. r²SCAN at 500 eV (PAW, Γ point, dipole correction) then relaxed it for up to 12 steps, towards 0.12 eV/Å. Atoms tagged 0 stayed where the potentials put them, and those tagged 2 moved as one body. The undoped stacks' and crystalline oxides' values were calculated beforehand in the DFT code, with the same PAW files. A threshold shift is the vacuum step of a blank, which is the same stack with a layer of HfO₂, less this stack's.", "check_against_measurements": "This method missed its check: for six elements, differences between mean shifts were 0.32 V off, where 0.25 was allowed and predicting no change gives 0.44. That supports a large change's direction, and not its size. The other quantities are unchecked. No measured shift was compared for Ac. No measured shift was compared for Ce.", "limits": "There is no silicon channel, gate metal or fixed charge, and the layer was put at the interface by hand. The potentials have no explicit long-range electrostatics. PET-MAD's energies favour large dipoles more than r²SCAN's do, so it probably exaggerates differences between layers. The slab's free faces can set its gap. The melt's height is fixed by an assumed volume for each oxide, which the added thickness mostly repeats.", "note": "This is one small glass. Its step scatters from glass to glass by 0.6 to 1.2 V, depending on the layer, so only the mean of many is a prediction. A state's shares are as the DFT code divides it among the atoms, and another division would give other shares.", "zero_of_the_shifts": "The blank only adds HfO₂ to HfO₂, which should shift nothing, yet its vacuum step lies 0.26 ± 0.05 V from that of the stack with no layer, for an unknown cause. So the zero of these shifts is unsure by about that much, and those from the blank were mostly more negative than the measured ones.", "threshold_shift_of_all_cells_V": {"mean": -0.518, "standard_error": 0.067, "cells": 126, "mean_from_the_stack_with_no_layer": -0.249}, "r2SCAN": {"vacuum_step_hafnia_less_silica_eV": -1.069, "slab_gap_eV": 1.31, "highest_filled_state_shares": {"O": 0.95, "Si": 0.0, "Hf": 0.04, "Ce": 0.0, "Ac": 0.01}, "lowest_empty_state_shares": {"O": 0.04, "Si": 0.0, "Hf": 0.0, "Ce": 0.96, "Ac": 0.0}, "threshold_shift_V": 0.301, "largest_force_left_eV_per_angstrom": 0.098, "dopants": {"Ac": {"effective_coordination_number": 6.2, "oxygen_bond_angstrom": 2.56, "share_of_its_oxygens_on_Si": 0.39, "share_of_its_oxygens_on_Hf": 0.81}, "Ce": {"effective_coordination_number": 3.25, "oxygen_bond_angstrom": 2.045, "share_of_its_oxygens_on_Si": 0.71, "share_of_its_oxygens_on_Hf": 0.43}}, "Si_O_Si_bridges": 39, "oxygens_on_one_Si": 18, "O_O_bonds": 0}, "structure_from_the_learned_potentials": {"cell_angstrom": [10.5, 10.5, 30.0], "elements": "O Si Si O O Si Si O O Si O O O O O O Si Si O O O O O Si O O O O O Si O O Si Si Si O O O O O Si O Si O O Si O Si O O O O O O Si Si Si O Si O Si O O O O O Si Si Si O O O O O Hf O O O O O Hf O Hf O Hf O O O O Hf O O O O O Hf O Hf Hf O Hf O O Hf Hf O O O O Hf O O Hf O O Hf Hf O Hf Hf O Hf Hf O O O Hf O O O O Hf O Hf O O Hf Hf O O O O O O O Ce O O O O Ce O O Ac O Ac O Ac O O O Ac Ac Ac O", "tags": "100010010110110111110011000011111010011100101100100110011100101100100111222212212121221211222221122221211212112212211212111111212112211222111111111111111111111111111", "positions_angstrom": [[8.587, 2.668, 10.812], [0.858, 0.258, 6.64], [0.683, 7.931, 6.292], [0.767, 7.976, 7.922], [0.205, 3.941, 11.699], [5.648, 7.048, 6.546], [1.409, 3.101, 6.705], [10.115, 2.2, 15.121], [6.904, 7.275, 5.494], [4.334, 8.536, 16.006], [2.239, 6.008, 10.774], [8.52, 2.298, 8.167], [3.329, 9.779, 16.163], [4.008, 1.516, 8.909], [2.857, 6.079, 8.012], [5.871, 9.124, 15.9], [0.403, 1.133, 14.221], [1.422, 2.838, 11.925], [6.375, 1.644, 10.04], [2.114, 9.005, 10.198], [10.346, 3.455, 6.447], [1.143, 9.414, 5.758], [9.454, 1.244, 17.644], [3.251, 9.387, 11.368], [4.306, 6.373, 5.891], [8.108, 4.556, 6.946], [7.948, 8.412, 7.579], [8.141, 2.042, 5.694], [5.924, 1.901, 13.19], [7.617, 2.574, 9.515], [3.48, 7.763, 14.825], [8.7, 3.434, 13.436], [5.16, 6.901, 11.185], [8.178, 8.204, 5.958], [5.112, 0.644, 9.777], [1.36, 10.481, 8.163], [1.685, 6.778, 5.764], [4.202, 0.173, 11.044], [5.885, 9.755, 9.373], [8.492, 3.937, 16.138], [8.206, 0.493, 6.248], [6.148, 6.028, 7.695], [4.818, 3.7, 15.876], [6.993, 0.261, 7.343], [0.646, 1.643, 12.702], [9.48, 3.682, 14.874], [1.627, 2.932, 8.292], [8.802, 3.104, 6.771], [10.12, 9.458, 9.928], [5.395, 8.51, 7.276], [6.852, 3.969, 9.197], [9.284, 7.383, 11.538], [4.62, 6.485, 9.734], [9.749, 0.4, 6.762], [2.838, 5.842, 6.418], [2.849, 2.624, 9.313], [8.152, 6.492, 10.83], [6.735, 7.252, 11.075], [6.639, 9.308, 8.011], [1.596, 1.596, 6.072], [9.088, 3.774, 11.903], [2.412, 4.269, 6.132], [4.249, 8.155, 11.708], [2.023, 2.116, 10.61], [9.667, 7.594, 5.769], [8.064, 9.692, 5.253], [3.219, 5.667, 9.556], [0.899, 9.18, 9.013], [7.376, 5.182, 8.263], [8.315, 6.103, 9.243], [8.169, 5.08, 11.633], [3.604, 4.036, 9.617], [4.593, 6.457, 22.936], [4.263, 8.206, 24.746], [3.114, 9.957, 24.321], [7.072, 4.707, 24.7], [4.841, 4.295, 14.395], [9.516, 8.21, 24.744], [7.114, 9.96, 22.741], [3.167, 0.797, 20.577], [0.45, 1.207, 23.214], [0.855, 7.672, 13.728], [5.707, 4.706, 23.222], [8.459, 9.053, 17.026], [3.117, 2.956, 24.318], [1.819, 4.712, 24.697], [7.337, 3.046, 18.624], [7.12, 6.451, 22.739], [4.825, 0.308, 18.332], [4.767, 10.035, 20.119], [4.59, 2.957, 22.928], [4.589, 9.96, 22.936], [9.841, 6.46, 22.931], [1.818, 1.207, 24.687], [9.515, 4.712, 24.747], [8.02, 9.835, 20.684], [0.609, 1.242, 21.136], [8.37, 6.457, 24.324], [5.705, 1.209, 23.225], [9.513, 1.203, 24.742], [8.368, 2.958, 24.329], [5.756, 4.529, 16.93], [1.865, 2.961, 22.734], [10.085, 6.372, 19.853], [2.958, 2.914, 20.69], [7.12, 2.958, 22.742], [6.863, 9.574, 19.088], [9.841, 2.961, 22.938], [8.379, 5.063, 19.883], [1.875, 9.229, 14.784], [9.835, 9.957, 22.926], [7.074, 8.207, 24.692], [7.672, 4.969, 17.714], [1.865, 9.954, 22.733], [1.869, 6.457, 22.734], [6.507, 2.823, 20.456], [6.976, 6.477, 20.671], [4.259, 1.212, 24.746], [6.706, 8.06, 17.441], [3.117, 6.456, 24.322], [1.513, 10.381, 18.532], [1.46, 10.02, 20.496], [2.445, 6.827, 20.817], [2.324, 9.63, 12.674], [0.363, 4.938, 21.025], [0.661, 8.795, 16.325], [0.456, 4.711, 23.219], [8.168, 1.345, 20.544], [1.822, 8.209, 24.691], [1.873, 3.013, 19.105], [0.741, 8.043, 21.1], [8.368, 9.956, 24.323], [7.071, 1.211, 24.701], [10.152, 9.958, 17.755], [5.932, 8.288, 21.097], [4.261, 4.703, 24.741], [0.454, 8.211, 23.216], [5.703, 8.208, 23.222], [4.555, 7.595, 17.314], [5.748, 1.026, 21.13], [6.029, 4.702, 21.145], [8.59, 7.672, 20.534], [7.442, 6.588, 16.377], [3.252, 8.629, 20.361], [9.831, 9.77, 19.732], [5.194, 3.373, 12.448], [4.66, 2.986, 19.61], [1.755, 0.809, 15.036], [3.29, 5.006, 20.686], [4.876, 5.682, 12.2], [0.071, 8.997, 11.984], [9.562, 6.007, 17.901], [6.369, 6.428, 18.751], [2.957, 1.444, 17.272], [3.305, 3.917, 16.496], [9.696, 6.996, 15.624], [2.652, 3.509, 12.705], [2.533, 5.881, 13.193], [5.131, 2.124, 16.067], [10.279, 10.141, 13.984], [1.556, 6.531, 19.088], [3.842, 5.383, 18.256], [6.941, 1.022, 17.092], [9.936, 2.74, 19.64], [0.029, 4.897, 14.71]]}, "structure_after_r2SCAN": {"cell_angstrom": [10.5, 10.5, 30.0], "elements": "O Si Si O O Si Si O O Si O O O O O O Si Si O O O O O Si O O O O O Si O O Si Si Si O O O O O Si O Si O O Si O Si O O O O O O Si Si Si O Si O Si O O O O O Si Si Si O O O O O Hf O O O O O Hf O Hf O Hf O O O O Hf O O O O O Hf O Hf Hf O Hf O O Hf Hf O O O O Hf O O Hf O O Hf Hf O Hf Hf O Hf Hf O O O Hf O O O O Hf O Hf O O Hf Hf O O O O O O O Ce O O O O Ce O O Ac O Ac O Ac O O O Ac Ac Ac O", "tags": "100010010110110111110011000011111010011100101100100110011100101100100111222212212121221211222221122221211212112212211212111111212112211222111111111111111111111111111", "positions_angstrom": [[8.562, 2.56, 10.8], [0.858, 0.258, 6.64], [0.683, 7.931, 6.292], [0.767, 7.976, 7.922], [0.248, 3.738, 11.695], [5.648, 7.048, 6.546], [1.409, 3.101, 6.705], [10.121, 1.929, 15.074], [6.904, 7.275, 5.494], [4.298, 8.175, 16.01], [2.225, 5.926, 10.769], [8.52, 2.298, 8.167], [3.288, 9.41, 16.206], [4.002, 1.443, 8.867], [2.857, 6.079, 8.012], [5.833, 8.749, 15.904], [0.456, 0.886, 14.198], [1.454, 2.618, 11.894], [6.332, 1.642, 9.991], [2.137, 8.958, 10.163], [10.346, 3.455, 6.447], [1.143, 9.414, 5.758], [9.452, 0.816, 17.618], [3.276, 9.294, 11.348], [4.306, 6.373, 5.891], [8.108, 4.556, 6.946], [7.948, 8.412, 7.579], [8.141, 2.042, 5.694], [6.03, 1.725, 12.95], [7.595, 2.556, 9.503], [3.445, 7.456, 14.792], [8.738, 3.267, 13.42], [5.143, 6.761, 11.225], [8.178, 8.204, 5.958], [5.1, 0.599, 9.772], [1.36, 10.481, 8.163], [1.685, 6.778, 5.764], [4.183, 0.117, 11.025], [5.916, 9.731, 9.388], [8.59, 3.732, 16.11], [8.206, 0.493, 6.248], [6.148, 6.028, 7.695], [4.827, 3.3, 15.853], [6.993, 0.261, 7.343], [0.714, 1.419, 12.688], [9.557, 3.434, 14.849], [1.627, 2.932, 8.292], [8.802, 3.104, 6.771], [10.139, 9.407, 9.962], [5.395, 8.51, 7.276], [6.852, 3.969, 9.197], [9.28, 7.287, 11.521], [4.639, 6.332, 9.763], [9.749, 0.4, 6.762], [2.838, 5.842, 6.418], [2.84, 2.542, 9.288], [8.158, 6.375, 10.838], [6.731, 7.074, 11.126], [6.639, 9.308, 8.011], [1.596, 1.596, 6.072], [9.129, 3.622, 11.896], [2.412, 4.269, 6.132], [4.31, 8.094, 11.645], [2.003, 1.947, 10.534], [9.667, 7.594, 5.769], [8.064, 9.692, 5.253], [3.204, 5.591, 9.554], [0.899, 9.18, 9.013], [7.376, 5.182, 8.263], [8.332, 6.074, 9.239], [8.259, 4.957, 11.62], [3.588, 3.951, 9.604], [4.541, 5.978, 22.956], [4.211, 7.727, 24.767], [3.062, 9.478, 24.341], [7.02, 4.228, 24.72], [4.84, 3.972, 14.393], [9.464, 7.731, 24.764], [7.063, 9.481, 22.761], [3.12, 0.336, 20.554], [0.399, 0.728, 23.234], [0.836, 7.463, 13.629], [5.656, 4.227, 23.242], [8.402, 8.669, 17.018], [3.066, 2.477, 24.338], [1.768, 4.233, 24.717], [7.312, 2.649, 18.633], [7.068, 5.972, 22.759], [4.844, -0.14, 18.356], [4.729, 9.571, 20.133], [4.539, 2.478, 22.948], [4.537, 9.481, 22.956], [9.79, 5.981, 22.951], [1.766, 0.728, 24.707], [9.463, 4.233, 24.767], [8.004, 9.368, 20.705], [0.566, 0.765, 21.164], [8.319, 5.978, 24.344], [5.654, 0.73, 23.246], [9.461, 0.724, 24.762], [8.317, 2.479, 24.349], [5.775, 4.108, 16.913], [1.813, 2.482, 22.754], [10.049, 5.972, 19.885], [2.902, 2.469, 20.725], [7.069, 2.478, 22.763], [6.832, 9.077, 19.143], [9.789, 2.482, 22.959], [8.374, 4.662, 19.882], [1.87, 8.962, 14.793], [9.783, 9.478, 22.946], [7.022, 7.728, 24.713], [7.648, 4.595, 17.713], [1.813, 9.475, 22.754], [1.818, 5.978, 22.754], [6.438, 2.35, 20.431], [6.944, 6.012, 20.688], [4.208, 0.732, 24.766], [6.639, 7.662, 17.464], [3.065, 5.977, 24.342], [1.474, 9.925, 18.532], [1.424, 9.561, 20.485], [2.406, 6.364, 20.846], [2.355, 9.454, 12.671], [0.326, 4.492, 21.051], [0.604, 8.454, 16.252], [0.404, 4.232, 23.24], [8.096, 0.884, 20.533], [1.77, 7.73, 24.711], [1.828, 2.582, 19.148], [0.69, 7.567, 21.119], [8.317, 9.477, 24.343], [7.019, 0.732, 24.722], [10.124, 9.531, 17.751], [5.848, 7.781, 21.13], [4.21, 4.224, 24.761], [0.403, 7.732, 23.236], [5.651, 7.729, 23.242], [4.51, 7.197, 17.293], [5.686, 0.553, 21.154], [6.014, 4.225, 21.154], [8.544, 7.232, 20.636], [7.364, 6.212, 16.382], [3.197, 8.174, 20.381], [9.786, 9.303, 19.727], [5.211, 3.226, 12.408], [4.595, 2.518, 19.617], [1.782, 0.533, 15.039], [3.248, 4.546, 20.743], [4.832, 5.573, 12.265], [0.154, 8.79, 11.98], [9.486, 5.77, 17.929], [6.328, 6.01, 18.765], [2.98, 1.079, 17.363], [3.32, 3.514, 16.487], [9.581, 6.671, 15.596], [2.722, 3.249, 12.636], [2.475, 5.589, 13.26], [5.14, 1.72, 15.987], [10.31, 9.912, 13.931], [1.536, 6.067, 19.121], [3.824, 4.953, 18.284], [6.94, 0.587, 17.072], [9.889, 2.3, 19.664], [0.157, 4.606, 14.678]]}, "run_times": ["melt and quench of 2 cells with the learned potential PET-MAD, 64 runs (165 atoms): 2,107 to 7,137 s each on 4 vCPUs (AMD EPYC, Intel Xeon).", "r²SCAN relaxation, 128 runs (165 atoms): 450 to 18,720 s each on 16 vCPUs (AMD EPYC, Intel Xeon).", "HSE06 single point, 4 runs (165 atoms): 809 to 3,202 s each on 16 vCPUs (AMD EPYC, Intel Xeon)."]}